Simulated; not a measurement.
{"formula": "NaZnO", "space_group": "C2/m", "property": "relaxed structure and formation energy", "method": {"name": "r²SCAN", "program": "dft", "known_error": "On oxides and halides in our tests, it missed measured formation enthalpies by 0.07 eV per atom and volumes by 1% on average. Its competing phases and elements may have used any of our builds. Put on one zero, their energies agreed within 0.13 meV per atom in nine of ten, but about one magnetic run in fifty ended in another state."}, "notes": ["A learned potential took the relaxation's first steps, and DFT finished it. No distortion of lower symmetry was looked for, except any that an order of spins or orbitals brings, so the crystal may be unstable against one.", "The hull is built from a list of measured and predicted phases of these elements, in the same method. Most of those were relaxed by a learned potential and then loosely by DFT, which in a few left the potential's cell as it was.", "The formation energy is relative to bcc Na, hcp Zn and O₂ molecules.", "Our list of phases has no other structure of this formula, so none was compared.", "The gap of an oxide of Zn, Cd, In or tetravalent Sn in r²SCAN is often half the real one."], "structure": {"cell": {"a": 11.081, "b": 4.06, "c": 5, "beta": 110.9}, "sites": [["Na", "4i", 0.2327, 0, 0.2009], ["Zn", "4i", 0.494, 0, 0.7299], ["O", "4i", 0.3622, 0, 0.8988]], "relaxed_in": "r²SCAN", "before_relaxation": {"source": "a calculated one from the Alexandria database", "space_group": "C2/m", "cell": {"a": 11.244, "b": 4.161, "c": 5.081, "beta": 110.9}, "sites": [["Na", "4i", 0.2301, 0, 0.1963], ["Zn", "4i", 0.4938, 0, 0.7298], ["O", "4i", 0.3613, 0, 0.8983]]}}, "values": {"formation_energy_eV_per_atom": -1.195, "energy_above_hull_meV_per_atom": 100, "cohesive_energy_eV_per_atom": 2.99, "band_gap_eV": 1.13, "gap_is_direct": true, "least_direct_gap_eV": 1.13, "density_g_per_cm3": 3.3, "volume_Å3_per_atom": 17.51, "magnetic_order": "none", "dimensions_of_bonding": 3, "is_polar": false, "nearest_neighbours_Å": {"Zn–O": 1.93, "Na–O": 2.26}, "neighbours": {"Na": "3 O (2 at 2.26 and 1 at 2.43 Å) [NaO₃, with angles of 101 and 128°]", "Zn": "2 O at 1.93 and 1.97 Å (94° apart) and 1 Zn at 2.35 Å", "O": "2 Zn at 1.93 and 1.97 Å (86° apart) and 3 Na (2 at 2.26 and 1 at 2.43 Å) [distorted OZn₂Na₃ trigonal bipyramid]"}, "shortest_distances_of_other_pairs_Å": {"Na–Zn": 2.92, "Na–Na": 2.97}, "lowest_mixture_of_other_formulas": [{"formula": "Na2ZnO2", "space_group": "P2_1/c", "share_of_atoms": 0.741, "formation_energy_eV_per_atom": -1.542, "structure_is_from": "the Materials Project"}, {"formula": "NaZn13", "space_group": "Fm-3c", "share_of_atoms": 0.173, "formation_energy_eV_per_atom": -0.091, "structure_is_from": "the Materials Project"}, {"formula": "Na2Zn2O3", "space_group": "P4_32_12", "share_of_atoms": 0.086, "formation_energy_eV_per_atom": -1.585, "structure_is_from": "the Materials Project"}], "energy_above_that_mixture_meV_per_atom": 100}, "notes_on_the_results": {"notes": ["Through its 3 O, Na shares edges with 2 Na, and corners with 2 Na (Na–O–Na 128°). That count leaves out Zn.", "No moments survive from a start with parallel spins.", "The band gap is direct, at the zone-boundary point k = (0.5, 0.5, −0.5). Here k is in the reciprocal axes of the conventional cell."]}, "run_times": {"relaxation_and_ground_state": ["The learned potential PET-MAD, first guess at the structure, which DFT may not use (6 atoms): 18 s on 4 vCPUs (AMD EPYC).", "r²SCAN single point, 2 runs (6 atoms): 6 s (100 k-points, spin-polarised) and 11 s (360 k-points) on 4 vCPUs (Intel Xeon).", "r²SCAN relaxation (6 atoms, 100 k-points, 7 steps): 11 s on 4 vCPUs (Intel Xeon).", "r²SCAN single point with band energies, 2 runs (6 atoms, 100 k-points): 8 s (bands at 141 k-points) and 8 s (bands at 7 k-points) on 4 vCPUs (Intel Xeon).", "Together these used 4.1 vCPU-minutes."]}}